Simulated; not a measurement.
{"formula": "Cu2MgSiS4", "space_group": "Pmn2_1", "property": "effective masses", "method": {"name": "r²SCAN without spin–orbit coupling or phonons, as the bare bands' conductivity masses, averaged over each edge's carriers at 300 K", "program": "The DFT code and BoltzTraP2 26.3.1", "known_error": "In our tests against HSE06 with spin–orbit coupling, r²SCAN's mean masses were 8% off for the electrons of 12 semiconductors and 13% off for the holes of nine, which were mostly too light."}, "notes": ["A carrier's mass is the harmonic mean over directions.", "The distance to the next band is the least at one k-point, among the states within 0.1 eV of the edge.", "The remaining notes are on the crystal's structure and ground state.", "r²SCAN puts Cu's and Ag's filled d levels too high, so such a compound's gap is typically 0.6 to 1.1 eV too narrow, and can close."], "structure": {"cell": {"a": 7.543, "b": 6.405, "c": 6.17}, "sites": [["Cu", "4b", 0.2479, 0.1767, 0], ["Mg", "2a", 0, 0.3438, 0.4894], ["Si", "2a", 0, 0.6782, 0.9919], ["S", "2a", 0, 0.3589, 0.8887], ["S", "2a", 0, 0.6953, 0.3389], ["S", "4b", 0.2284, 0.8381, 0.8691]], "relaxed_in": "r²SCAN", "starting_structure": "a measured one from the Crystallography Open Database"}, "values": {"electron_mass_mₑ": 0.3, "electron_masses_by_direction_mₑ": {"along a": 0.26, "along c": 0.29, "along b": 0.36}, "electron_density_of_states_mass_mₑ": 0.29, "effective_density_of_conduction_states_at_300_K_per_cm3": 3.9e+18, "conduction_bottom_at": "Γ", "distance_to_the_next_conduction_band_eV": 0.38, "hole_mass_mₑ": 1.3, "hole_masses_by_direction_mₑ": {"along a": 0.62, "along c": 2.4, "along b": 4.0}, "hole_density_of_states_mass_mₑ": 1.6, "effective_density_of_valence_states_at_300_K_per_cm3": 5.1e+19, "valence_top_at": "Γ", "distance_to_the_next_valence_band_eV": 0.1}, "ground_state": {"method": "r²SCAN", "program": "dft", "energy_above_hull_meV_per_atom": 2, "magnetic_order": "none"}, "run_times": {"this_property": ["r²SCAN single point with band energies, 6 runs (16 atoms, 36 k-points): from 11 s (bands at 71 k-points) to 75 s (bands at 320 k-points) on 16 vCPUs, summing to 4.3 min.", "BoltzTraP2, band interpolation and Boltzmann transport (16 atoms, 6 bands, 539 irreducible k-points): 14 s on 4 vCPUs (AMD EPYC).", "Together these used 70 vCPU-minutes."]}}